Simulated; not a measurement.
{"formula": "MnRu5Ga6", "space_group": "Immm", "property": "plasma frequency and Fermi velocity", "method": {"name": "r²SCAN", "program": "The DFT code and BoltzTraP2 26.3.1", "known_error": "In our tests on 28 metals, its plasma frequencies missed the measured ones by 13% in the median and were mostly too high, most of all in the magnets Fe and FeSn, at 1.7 and 2.6 times the measured."}, "notes": ["BoltzTraP2 interpolated the bands from 1459 irreducible k-points. The sums over the Fermi surface are at 300 K, without spin–orbit coupling, averaged over magnetic domains. The plasma frequency is Drude's, unscreened. All electrons are taken to have one mean free path λ, which isn't calculated. Correlations that make electrons heavier are left out.", "These are the figures of the magnetic order that is given, and can change much with that order.", "The remaining notes are on the crystal's structure and ground state.", "r²SCAN can give a metal moments that are too large, or that the real one lacks, and can choose the wrong order."], "structure": {"cell": {"a": 4.229, "b": 6.078, "c": 12.718}, "sites": [["Mn", "2a", 0, 0, 0], ["Ru", "2d", 0.5, 0, 0.5], ["Ru", "4i", 0, 0, 0.3304], ["Ru", "4j", 0.5, 0, 0.1507], ["Ga", "4h", 0, 0.2293, 0.5], ["Ga", "8l", 0, 0.2598, 0.1726]], "relaxed_in": "r²SCAN", "starting_structure": "a calculated one from the Alexandria database"}, "values": {"plasma_frequency_eV": 3.08, "rms_fermi_velocity_1e5_m_per_s": 4.3, "resistivity_times_mean_free_path_1e-16_ohm_m2": 24.2, "lowest_plasma_frequency_eV": 2.65, "highest_plasma_frequency_eV": 3.4, "resistivity_times_mean_free_path_along_best_axis_1e-16_ohm_m2": 20.7, "resistivity_times_mean_free_path_along_worst_axis_1e-16_ohm_m2": 31.1}, "ground_state": {"method": "r²SCAN", "program": "dft", "energy_above_hull_meV_per_atom": 11, "magnetic_order": "antiferromagnetic"}, "notes_on_the_results": {"notes": ["The plasma frequency is 3.40 eV along a, 3.14 along c and 2.65 along b, with a root mean square of 3.08. On their own k-mesh, these sums have 0.27 states per eV and atom at the Fermi level.", "The resistivity times λ is 20.7 × 10⁻¹⁶ Ω m² along a, 23.1 along c and 31.1 along b, with a harmonic mean of 24.2."]}, "run_times": {"this_property": ["r²SCAN single point with band energies, 11 runs (24 atoms, 256 k-points, spin-polarised): from 80 s (bands at 77 k-points) to 3.6 min (bands at 320 k-points) on 16 vCPUs (AMD EPYC), summing to 27 min.", "BoltzTraP2, band interpolation and Boltzmann transport, 4 runs (24 atoms): from 4 s (16 bands, 77 irreducible k-points) to 13 s (18 bands, 1,459 irreducible k-points) on 4 vCPUs (Intel Xeon), summing to 28 s.", "Together these used 7.2 vCPU-hours."]}}